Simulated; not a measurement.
{"formula": "Na3Sc3SnO8", "space_group": "R-3m", "property": "effective masses", "method": {"name": "r²SCAN without spin–orbit coupling or phonons, as the bare bands' conductivity masses, averaged over each edge's carriers at 300 K", "program": "The DFT code and BoltzTraP2 26.3.1", "known_error": "We have no test on bands as narrow as its holes', whose masses depend strongly on the functional, and whose real carriers often hop as small polarons, while in our tests the electrons' masses of 12 semiconductors were 8% off HSE06's."}, "notes": ["A carrier's mass is the harmonic mean over directions.", "The distance to the next band is the least at one k-point, among the states within 0.1 eV of the edge.", "Coordinates of k are in the reciprocal axes of the conventional cell.", "The remaining notes are on the crystal's structure and ground state.", "The gap in r²SCAN is typically 20 to 30% too narrow, by our tests."], "values": {"electron_mass_mₑ": 0.55, "electron_masses_by_direction_mₑ": {"in the ab plane": 0.44, "along c": 1.1}, "electron_density_of_states_mass_mₑ": 0.58, "effective_density_of_conduction_states_at_300_K_per_cm3": 1.1e+19, "conduction_bottom_at": "Γ", "distance_to_the_next_conduction_band_eV": 0.92, "hole_mass_mₑ": 3.8, "hole_masses_by_direction_mₑ": {"in the ab plane": 3.1, "along c": 7.0}, "hole_density_of_states_mass_mₑ": 10, "effective_density_of_valence_states_at_300_K_per_cm3": 8.3e+20, "valence_top_at": "zone-boundary point k = (0, 0.5, 1)", "distance_to_the_next_valence_band_eV": 0.0}, "structure": {"cell": {"a": 6.317, "c": 16.408}, "sites": [["Na", "9d", 0.5, 0, 0.5], ["Sc", "9e", 0.5, 0, 0], ["Sn", "3a", 0, 0, 0], ["O", "6c", 0, 0, 0.2675], ["O", "18h", 0.1619, 0.8381, 0.0661]], "relaxed_in": "r²SCAN", "starting_structure": "a calculated one from the Alexandria database"}, "ground_state": {"method": "r²SCAN", "program": "dft", "energy_above_hull_meV_per_atom": 49, "magnetic_order": "none"}, "run_times": {"this_property": ["r²SCAN single point with band energies (15 atoms, 4×4×4 k-mesh, bands at 44 k-points): 12 s on 4 vCPUs (Intel Xeon).", "r²SCAN single point with band energies, 4 runs (15 atoms, 4×4×4 k-mesh): from 10 s (bands at 281 k-points) to 22 s (bands at 320 k-points) on 16 vCPUs (Intel Xeon), summing to 59 s.", "BoltzTraP2, band interpolation and Boltzmann transport (15 atoms, 6 bands, 541 irreducible k-points): 8 s on 4 vCPUs (AMD EPYC).", "Together these used 17 vCPU-minutes."]}}